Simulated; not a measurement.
{"formula": "C22H16Cl2N6O4", "space_group": "P-1", "property": "refractive index and optical absorption", "method": {"name": "r²SCAN+rVV10 by independent particles, moved to HSE06's gap, without excitons, local fields, phonons or spin–orbit coupling", "program": "dft", "known_error": "In our tests on three crystals of molecules or rare-gas atoms the refractive index was 6 to 9% too high, partly because their relaxed cells are denser than the measured ones."}, "notes": ["Local fields, which are strong in a molecule or a molecular ion, would lower the index most along its bonds, and can halve the birefringence, though they hardly changed a carbonate's.", "The onsets rest on HSE06's gap, which is too narrow in such crystals, and leave out excitons, which lower a real edge and so take back much of that error, or reverse it. In our two tests, that gap lay 0.3 and 0.4 eV above the measured edge of absorption.", "Coordinates of k are in the reciprocal axes of the conventional cell."], "caution": "The crystal's structure or ground state is in some doubt; see the notes after the results.", "structure": {"cell": {"a": 3.742, "b": 10.765, "c": 13.521, "alpha": 105.92, "beta": 90.2, "gamma": 92.1}, "sites": [["C", "2i", 0.0693, 0.369, 0.4989], ["C", "2i", 0.1226, 0.5504, 0.417], ["C", "2i", 0.1924, 0.4252, 0.4132], ["C", "2i", 0.1945, 0.1304, 0.7625], ["C", "2i", 0.2252, 0.1043, 0.9371], ["C", "2i", 0.2436, 0.0771, 0.6581], ["C", "2i", 0.2933, 0.6005, 0.8877], ["C", "2i", 0.2698, 0.0557, 0.8292], ["C", "2i", 0.2889, 0.6246, 0.998], ["C", "2i", 0.3697, 0.9531, 0.6244], ["C", "2i", 0.3923, 0.931, 0.7888], ["H", "2i", 0.1491, 0.6756, 0.8661], ["H", "2i", 0.0988, 0.227, 0.7929], ["H", "2i", 0.1667, 0.5059, 0.8519], ["H", "2i", 0.1866, 0.1323, 0.6042], ["H", "2i", 0.4142, 0.9069, 0.5438], ["H", "2i", 0.415, 0.2564, 0.3429], ["H", "2i", 0.4557, 0.8714, 0.8389], ["H", "2i", 0.5669, 0.6014, 0.861], ["O", "2i", 0.1389, 0.2565, 0.4921], ["O", "2i", 0.3638, 0.3508, 0.3379], ["N", "2i", 0.1883, 0.1425, 0.0249], ["N", "2i", 0.2839, 0.6437, 0.0863], ["N", "2i", 0.4428, 0.8819, 0.6885], ["Cl", "2i", 0.2551, 0.6156, 0.32]], "relaxed_in": "r²SCAN+rVV10", "starting_structure": "a measured one from the Crystallography Open Database"}, "values": {"refractive_index_at_long_wavelengths": 1.83, "electronic_permittivity": 3.35, "refractive_index_at_589_nm": 1.95, "refractive_index_at_589_nm_by_polarisation": {"at 27° from a": 1.66, "at 12° from c": 1.99, "at 37° from b": 2.16}, "birefringence_at_long_wavelengths": 0.443, "birefringence_at_589_nm": 0.502, "abbe_number": null, "onset_of_direct_absorption_at_1_per_μm_eV": 2.47, "onset_above_band_gap_eV": 0.15, "onset_of_direct_absorption_at_10_per_μm_eV": 2.47, "direct_absorption_at_589_nm_per_μm": 0, "efficiency_of_an_ideal_solar_cell_0.5_μm_thick_by_direct_absorption_percent": 6.4}, "ground_state": {"method": "r²SCAN+rVV10", "program": "dft", "energy_above_hull_meV_per_atom": 348, "magnetic_order": "none"}, "notes_on_the_results": {"notes": ["Every transition is moved up by 0.80 eV, which makes the least direct gap 2.47 eV, as in HSE06. The band gap in HSE06 is 2.32 eV, and without phonons nothing is absorbed between the two.", "The transition across r²SCAN+rVV10's least direct gap, at a point near k = (0.2, 0, −0.44), is weak: its Kane energy 2|p|²/m is 0.17 eV, as a mean over polarisations. The first transition at that point whose mean Kane energy is 1 eV or more lies 2.82 eV higher. But absorption is strong just above that gap, so the transition across the least direct gap doesn't describe the edge.", "Some polarisation reaches 1 per μm at 2.47 eV, and each has done so by 4.14 eV. But they don't all reach it at once until 5.27 eV.", "Up to 9 eV, the mean ε₂, smoothed by 0.1 eV, has 5 peaks, of which the lowest in energy and the most prominent are 1.9 at 3.2 eV, 5.1 at 5.5 eV, 3.9 at 6.1 eV and 2.5 at 6.5 eV.", "The mean index doesn't rise from 656 nm to 486, where it is 1.91 and 1.67, so it has no Abbe number.", "Sunlight (AM1.5G) offers 8.7 mA/cm² above the band gap of 2.32 eV, of which a film 500 nm thick on a mirror, with no reflection at its front, absorbs 3.5 by direct transitions. With only the radiative loss of a perfect absorber with that gap, a film's efficiency would be 6.4%.", "The remaining notes are on the crystal's structure and ground state.", "Its volume ends 6% smaller than in the measured structure from which it began. The calculation leaves out thermal and zero-point expansion.", "In our tests on crystals of molecules, so narrow a gap in r²SCAN+rVV10 was typically 25 to 40% narrower than HSE06's, which may itself be too narrow."]}, "run_times": {"this_property": ["HSE06 single point with band energies (50 atoms, 20 k-points, bands at 7 k-points): 20 s on 32 vCPUs (AMD EPYC).", "r²SCAN+rVV10 single point with independent-particle optics (50 atoms, 40 k-points, 20-point k-mesh for the optics, 211 bands, k·p interpolation between the k-points): 97 s on 16 vCPUs (AMD EPYC).", "r²SCAN+rVV10 single point with independent-particle optics (50 atoms, 40 k-points, 1 k-point for the optics, 66 empty bands): 25 s on 16 vCPUs (AMD EPYC).", "Together these used 43 vCPU-minutes."]}}